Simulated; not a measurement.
{"formula": "Ru2Si", "space_group": "Pnma", "property": "shifts of the vibrations at Γ with pressure", "method": {"name": "harmonic modes at Γ, from force constants by perturbation theory in r²SCAN, in cells with 2% less and more volume, with the shape and atoms relaxed", "program": "The DFT code, with our own scripts for the modes and their slopes", "known_error": "In our only test on a metal, Sb, the slope was nearly twice the measured one, while in 14 insulators without moments, half of 62 measured slopes, all under 10 cm⁻¹ per GPa, were met within 0.4."}, "notes": ["A Grüneisen parameter is −d ln ν/d ln V, and a slope is that times the frequency over the bulk modulus, both at zero pressure and 0 K.", "In our tests, two codes' Grüneisen parameters differed by up to 0.15 for lines above 170 cm⁻¹, and mostly by up to 0.4 for those from 90 to 150, and none under 90 was compared. For a line near 90 cm⁻¹ that pressure softens fast, they were −5.9 and −4.4.", "The k-points can move a metal's low modes far: in our tests a denser mesh raised one by half in one metal, and made a large imaginary one real in another."], "caution": "Some of these results are doubtful; see the notes after them.", "structure": {"cell": {"a": 5.262, "b": 4.004, "c": 7.395}, "sites": [["Ru", "4c", 0.0142, 0.25, 0.2124], ["Ru", "4c", 0.1671, 0.25, 0.5651], ["Si", "4c", 0.2001, 0.25, 0.9022]], "relaxed_in": "r²SCAN", "starting_structure": "a calculated one from the Materials Project"}, "values": {"highest_mode_slope_cm-1_per_GPa": 2.5, "highest_mode_gruneisen_parameter": 1.81, "least_gruneisen_parameter_of_modes_from_50_cm-1": 0.8, "modes": [{"frequency_cm-1": 108, "symmetry": "B3g", "allowed_in": "Raman", "gruneisen_parameter": 2.6, "slope_cm-1_per_GPa": 1.0, "kinetic_energy_and_motion": "Ru 84%, Si 16%"}, {"frequency_cm-1": 121, "symmetry": "B1u", "allowed_in": "infrared", "gruneisen_parameter": 1.8, "slope_cm-1_per_GPa": 0.8, "kinetic_energy_and_motion": "Ru 80%, Si 20%"}, {"frequency_cm-1": 127, "symmetry": "Ag", "allowed_in": "Raman", "gruneisen_parameter": 1.8, "slope_cm-1_per_GPa": 0.8, "kinetic_energy_and_motion": "Ru 90%"}, {"frequency_cm-1": 131, "symmetry": "Au", "allowed_in": "neither Raman nor infrared", "gruneisen_parameter": 1.7, "slope_cm-1_per_GPa": 0.8, "kinetic_energy_and_motion": "Ru 89%"}, {"frequency_cm-1": 142, "symmetry": "B2g", "allowed_in": "Raman", "gruneisen_parameter": 0.8, "slope_cm-1_per_GPa": 0.4, "kinetic_energy_and_motion": "Ru 67%, Si 33%"}, {"frequency_cm-1": 149, "symmetry": "B1g", "allowed_in": "Raman", "gruneisen_parameter": 2.2, "slope_cm-1_per_GPa": 1.2, "kinetic_energy_and_motion": "Ru 99%"}, {"frequency_cm-1": 149, "symmetry": "B2g", "allowed_in": "Raman", "gruneisen_parameter": 2.8, "slope_cm-1_per_GPa": 1.5, "kinetic_energy_and_motion": "Ru 98%"}, {"frequency_cm-1": 160, "symmetry": "B3u", "allowed_in": "infrared", "gruneisen_parameter": 1.4, "slope_cm-1_per_GPa": 0.8, "kinetic_energy_and_motion": "Ru 78%, Si 22%"}, {"frequency_cm-1": 167, "symmetry": "B1g", "allowed_in": "Raman", "gruneisen_parameter": 2.1, "slope_cm-1_per_GPa": 1.3, "kinetic_energy_and_motion": "Ru 78%, Si 22%"}, {"frequency_cm-1": 179, "symmetry": "Ag", "allowed_in": "Raman", "gruneisen_parameter": 1.86, "slope_cm-1_per_GPa": 1.2, "kinetic_energy_and_motion": "Ru 100%"}, {"frequency_cm-1": 182, "symmetry": "Au", "allowed_in": "neither Raman nor infrared", "gruneisen_parameter": 2.27, "slope_cm-1_per_GPa": 1.5, "kinetic_energy_and_motion": "Ru 97%"}, {"frequency_cm-1": 186, "symmetry": "Ag", "allowed_in": "Raman", "gruneisen_parameter": 1.59, "slope_cm-1_per_GPa": 1.1, "kinetic_energy_and_motion": "Ru 52%, Si 48%"}, {"frequency_cm-1": 195, "symmetry": "Ag", "allowed_in": "Raman", "gruneisen_parameter": 1.57, "slope_cm-1_per_GPa": 1.1, "kinetic_energy_and_motion": "Ru 94%"}, {"frequency_cm-1": 195, "symmetry": "B2g", "allowed_in": "Raman", "gruneisen_parameter": 2.09, "slope_cm-1_per_GPa": 1.5, "kinetic_energy_and_motion": "Ru 97%"}, {"frequency_cm-1": 202, "symmetry": "B3u", "allowed_in": "infrared", "gruneisen_parameter": 2.17, "slope_cm-1_per_GPa": 1.6, "kinetic_energy_and_motion": "Ru 98%"}, {"frequency_cm-1": 207, "symmetry": "B3g", "allowed_in": "Raman", "gruneisen_parameter": 1.86, "slope_cm-1_per_GPa": 1.4, "kinetic_energy_and_motion": "Ru 97%"}, {"frequency_cm-1": 215, "symmetry": "B2u", "allowed_in": "infrared", "gruneisen_parameter": 2.33, "slope_cm-1_per_GPa": 1.8, "kinetic_energy_and_motion": "Ru 100%"}, {"frequency_cm-1": 219, "symmetry": "B3u", "allowed_in": "infrared", "gruneisen_parameter": 1.83, "slope_cm-1_per_GPa": 1.4, "kinetic_energy_and_motion": "Ru 100%"}, {"frequency_cm-1": 234, "symmetry": "B1u", "allowed_in": "infrared", "gruneisen_parameter": 2.22, "slope_cm-1_per_GPa": 1.9, "kinetic_energy_and_motion": "Ru 94%"}, {"frequency_cm-1": 250, "symmetry": "B3u", "allowed_in": "infrared", "gruneisen_parameter": 2.22, "slope_cm-1_per_GPa": 2.0, "kinetic_energy_and_motion": "Si 74%, Ru 26%; stretches Ru–Si"}, {"frequency_cm-1": 254, "symmetry": "B2g", "allowed_in": "Raman", "gruneisen_parameter": 2.41, "slope_cm-1_per_GPa": 2.2, "kinetic_energy_and_motion": "Ru 89%"}, {"frequency_cm-1": 262, "symmetry": "B1u", "allowed_in": "infrared", "gruneisen_parameter": 2.47, "slope_cm-1_per_GPa": 2.3, "kinetic_energy_and_motion": "Ru 84%, Si 16%"}, {"frequency_cm-1": 283, "symmetry": "B1u", "allowed_in": "infrared", "gruneisen_parameter": 2.03, "slope_cm-1_per_GPa": 2.1, "kinetic_energy_and_motion": "Si 59%, Ru 41%; stretches Ru–Si"}, {"frequency_cm-1": 295, "symmetry": "Ag", "allowed_in": "Raman", "gruneisen_parameter": 2.21, "slope_cm-1_per_GPa": 2.4, "kinetic_energy_and_motion": "Si 52%, Ru 48%; stretches Ru–Si"}, {"frequency_cm-1": 305, "symmetry": "B2g", "allowed_in": "Raman", "gruneisen_parameter": 2.01, "slope_cm-1_per_GPa": 2.2, "kinetic_energy_and_motion": "Si 67%, Ru 33%; stretches Ru–Si"}, {"frequency_cm-1": 349, "symmetry": "B2g", "allowed_in": "Raman", "gruneisen_parameter": 2.05, "slope_cm-1_per_GPa": 2.6, "kinetic_energy_and_motion": "Si 84%, Ru 16%; stretches Ru–Si"}, {"frequency_cm-1": 352, "symmetry": "B1u", "allowed_in": "infrared", "gruneisen_parameter": 1.97, "slope_cm-1_per_GPa": 2.5, "kinetic_energy_and_motion": "Si 87%; stretches Ru–Si"}, {"frequency_cm-1": 355, "symmetry": "Ag", "allowed_in": "Raman", "gruneisen_parameter": 1.95, "slope_cm-1_per_GPa": 2.5, "kinetic_energy_and_motion": "Si 85%, Ru 15%; stretches Ru–Si"}, {"frequency_cm-1": 362, "symmetry": "B3u", "allowed_in": "infrared", "gruneisen_parameter": 1.85, "slope_cm-1_per_GPa": 2.4, "kinetic_energy_and_motion": "Si 90%; stretches Ru–Si"}, {"frequency_cm-1": 372, "symmetry": "B2u", "allowed_in": "infrared", "gruneisen_parameter": 1.83, "slope_cm-1_per_GPa": 2.5, "kinetic_energy_and_motion": "Si 88%; stretches Ru–Si"}, {"frequency_cm-1": 377, "symmetry": "Au", "allowed_in": "neither Raman nor infrared", "gruneisen_parameter": 1.84, "slope_cm-1_per_GPa": 2.5, "kinetic_energy_and_motion": "Si 86%; stretches Ru–Si"}, {"frequency_cm-1": 379, "symmetry": "B1g", "allowed_in": "Raman", "gruneisen_parameter": 2.04, "slope_cm-1_per_GPa": 2.8, "kinetic_energy_and_motion": "Si 77%, Ru 23%; stretches Ru–Si"}, {"frequency_cm-1": 389, "symmetry": "B3g", "allowed_in": "Raman", "gruneisen_parameter": 1.81, "slope_cm-1_per_GPa": 2.5, "kinetic_energy_and_motion": "Si 82%, Ru 18%; stretches Ru–Si"}], "bulk_modulus_GPa": 277, "percent_change_of_axes_for_1_percent_of_volume": {"a": 0.44, "b": 0.29, "c": 0.27}}, "ground_state": {"method": "r²SCAN", "program": "dft", "energy_above_hull_meV_per_atom": 39, "magnetic_order": "none"}, "notes_on_the_results": {"notes": ["If it's really a metal, free electrons largely hide the infrared lines.", "A separate calculation of its harmonic spectrum, by frozen waves, found no imaginary mode at its own wavevectors."]}, "run_times": {"this_property": ["r²SCAN relaxation in a fixed cell, 8 runs (12 atoms, 560 k-points): from 16 s (3 steps) to 30 s (5 steps) on 16 vCPUs (AMD EPYC), summing to 2.9 min.", "r²SCAN DFPT Γ-point phonons with their ground state, 3 runs (12 atoms, 560 k-points): 17 to 19 min each on 16 vCPUs (AMD EPYC), summing to 54 min.", "Together these used 15 vCPU-hours."]}}